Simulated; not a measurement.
{"formula": "Sc2I3", "space_group": "C2/m", "property": "orbital make-up of the electronic states", "method": {"name": "r²SCAN+rVV10, with Löwdin's projections of the states", "program": "our DFT code", "known_error": "In our tests on 61 crystals, our DFT code and VASP agreed within 0.05 eV on a centre and 1 point on a share nine times in ten, but another choice of orbitals often changes a share by 10 to 60% of itself, and typically moves a centre by 0.1 eV, or by 0.3 for an early metal's d and 0.7 for a metal's p."}, "notes": ["Our DFT code projects the states on free atoms' orbitals, made orthogonal by Löwdin's method, and our own script averages over energy, so counts and shares are approximate.", "A shell's centre is the mean energy of the middle 80% of its filled states, over all its element's atoms, and its marks are the means around their 10% and 90% points. Its count includes its share of the bonds, so a formally empty shell has one too.", "Energies are from the valence-band top, and states are counted down to −17 eV. A shell may have gaps between its marks, so its centre is a mean and needn't be a level. Weight in a distant band can pull a mark far out, and the centre too.", "The shares of the highest filled and the lowest empty state are means over any states that are degenerate with them. Those within 0.3 eV can differ, since a flatter band nearby can outweigh that state.", "The rest of the states lies in shells that aren't named, such as most elements' outer s, or in no orbital, as between the atoms. Most metals' empty p shells aren't projected on, so their neighbours' counts and shares take in part of that weight.", "The d shell of Sc is wide enough to take in part of the neighbours' states, so its weight in the filled states can be too high.", "These states are calculated without spin–orbit coupling, which would split I 5p."], "caution": "The crystal's structure or ground state is in some doubt; see the notes after the results.", "structure": {"cell": {"a": 18.263, "b": 3.86, "c": 10.401, "beta": 110.78}, "sites": [["Sc", "4i", 0.0734, 0, 0.2361], ["Sc", "4i", 0.4253, 0, 0.0316], ["I", "4i", 0.0794, 0, 0.7497], ["I", "4i", 0.1995, 0, 0.1343], ["I", "4i", 0.3604, 0, 0.5502]], "relaxed_in": "r²SCAN+rVV10", "starting_structure": "a calculated one from the Alexandria database"}, "values": {"filled_shells": {"Sc 3d": {"electrons_per_atom": 1.8, "centre_eV": -1.8, "lower_mark_eV": -6.1, "upper_mark_eV": -0.1}, "I 5p": {"electrons_per_atom": 5.3, "centre_eV": -3.84, "lower_mark_eV": -5.2, "upper_mark_eV": -2.5}}, "shares_within_0.3_eV_of_the_valence_band_top_percent": {"Sc 3d": 81, "I 5p": 8, "the rest": 11}, "shares_within_0.3_eV_of_the_conduction_band_bottom_percent": {"Sc 3d": 84, "I 5p": 9, "the rest": 7}, "shares_of_the_highest_filled_state_percent": {"Sc 3d": 86, "I 5p": 9, "the rest": 5}, "shares_of_the_lowest_empty_state_percent": {"Sc 3d": 83, "I 5p": 8, "the rest": 8}}, "ground_state": {"method": "r²SCAN+rVV10", "program": "our DFT code", "energy_above_hull_meV_per_atom": 1, "magnetic_order": "none"}, "notes_on_the_results": {"notes": ["The remaining notes are on the crystal's structure and ground state.", "At its size, the gap in r²SCAN+rVV10 is typically 20 to 40% too narrow, by our tests, and can be under half the real one."]}, "run_times": {"this_property": ["Our DFT code, r²SCAN+rVV10 single point with density of states (10 atoms, 192 k-points, 1,350-point k-mesh for the density of states): 1.9 min on 16 vCPUs (Intel Xeon)."]}}